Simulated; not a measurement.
{"formula": "Y2MnAuC", "space_group": "P4/mmm", "property": "orbital make-up of the electronic states", "method": {"name": "r²SCAN, with Löwdin's projections of the states", "program": "our DFT code", "known_error": "In our tests on 61 crystals, our DFT code and VASP agreed within 0.05 eV on a centre and 1 point on a share nine times in ten, but another choice of orbitals often changes a share by 10 to 60% of itself, and typically moves a centre by 0.1 eV, or by 0.3 for an early metal's d and 0.7 for a metal's p."}, "notes": ["Our DFT code projects the states on free atoms' orbitals, made orthogonal by Löwdin's method, and our own script averages over energy, so counts and shares are approximate.", "A shell's centre is the mean energy of the middle 80% of its filled states, over all its element's atoms, and its marks are the means around their 10% and 90% points. Its count includes its share of the bonds, so a formally empty shell has one too.", "Energies are from the Fermi level, and states are counted down to −12 eV, or −17 for Y 4d and C 2p. A shell may have gaps between its marks, so its centre is a mean and needn't be a level. Weight in a distant band can pull a mark far out, and the centre too.", "Densities of states are of both spins, and are converged to about 5%, except beside narrow peaks and in dips. Those at the Fermi level are averaged over about 0.1 eV, so beside a steep edge they take in its tail.", "The rest of the states lies in shells that aren't named, such as most elements' outer s, or in no orbital, as between the atoms. Most metals' empty p shells aren't projected on, so their neighbours' counts and shares take in part of that weight.", "The d shell of Y is wide enough to take in part of the neighbours' states, so its weight in the filled states and at the Fermi level can be too high.", "These states are calculated without spin–orbit coupling, which would split Au 5d.", "The remaining notes are on the crystal's structure and ground state.", "r²SCAN can give a metal moments that are too large, or that the real one lacks, and can choose the wrong order."], "structure": {"cell": {"a": 4.942, "c": 3.911}, "sites": [["Y", "2e", 0, 0.5, 0.5], ["Mn", "1a", 0, 0, 0], ["Au", "1c", 0.5, 0.5, 0], ["C", "1b", 0, 0, 0.5]], "relaxed_in": "r²SCAN", "starting_structure": "a calculated one from the Alexandria database"}, "values": {"filled_shells": {"Y 4d": {"electrons_per_atom": 2.1, "centre_eV": -2.45, "lower_mark_eV": null, "upper_mark_eV": -0.4}, "Mn 3d": {"electrons_per_atom": 5.5, "centre_eV": -2.88, "lower_mark_eV": -4.4, "upper_mark_eV": -1.1}, "Au 5d": {"electrons_per_atom": 9.6, "centre_eV": -4.76, "lower_mark_eV": -5.1, "upper_mark_eV": -4.2}, "C 2p": {"electrons_per_atom": 3.5, "centre_eV": -2.73, "lower_mark_eV": -4.7, "upper_mark_eV": -1.0}}, "states_at_the_fermi_level_per_eV_per_atom": 0.37, "mean_states_per_eV_per_atom_in_ranges_from_the_fermi_level": {"−1.5 to 0 eV": 0.54, "−0.3 to 0 eV": 0.43, "0 to 0.3 eV": 0.36, "0 to 1.5 eV": 0.57}, "shares_at_the_fermi_level_percent": {"Y 4d": 48, "Mn 3d": 10, "C 2p": 4, "Au 5d": 3, "the rest": 35}, "states_at_the_fermi_level_per_eV_per_atom_of_its_element": {"Y 4d": 0.45, "Mn 3d": 0.18, "Au 5d": 0.064, "C 2p": 0.071}}, "ground_state": {"method": "r²SCAN", "program": "our DFT code", "energy_above_hull_meV_per_atom": 0, "magnetic_order": "antiferromagnetic"}, "notes_on_the_results": {"notes": ["Part of Y 4d lies far down, among the s bands, which pull its lower mark down to −6.4 eV, so that isn't given as a value.", "Within 1.5 eV of the Fermi level the density of states, per eV and atom and averaged over about 0.1 eV, is highest (0.89) at +1.30 eV. Within 1.5 eV of the Fermi level it is lowest (0.35) at +0.10 eV."]}, "run_times": {"this_property": ["Our DFT code, r²SCAN single point with density of states (10 atoms, 245 k-points, 1,521-point k-mesh for the density of states, spin-polarised): 23 s on 16 vCPUs (AMD EPYC)."]}}